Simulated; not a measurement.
{"formula": "Ca2MgWO6", "space_group": "I4/m", "property": "spin–orbit splittings at the band edges", "method": {"name": "r²SCAN with spin–orbit coupling", "program": "dft", "known_error": "In our tests on 11 semiconductors with no atom heavier than tellurium, r²SCAN's split-off energies were typically 5% under the measured ones (in Carrier and Wei, arXiv:cond-mat/0403409), while its gaps are usually too narrow, and its spin splittings have had only one test against measurement (Sakano et al., arXiv:1205.3005)."}, "notes": ["The bands, and so the gap, were made self-consistent with spin–orbit coupling, with no atom moved.", "The crystal has an inversion, which with time reversal keeps every level twofold, so no band's spins are split.", "Coordinates of k are in the reciprocal axes of the conventional cell.", "The remaining notes are on the crystal's structure and ground state.", "In a wide-gap oxide of Ti, V, Nb, Ta, Mo or W, the gap in r²SCAN is typically 0 to 15% below the measured edge of absorption, by our tests."], "structure": {"cell": {"a": 5.43, "c": 7.849}, "sites": [["Ca", "4d", 0, 0.5, 0.25], ["Mg", "2a", 0, 0, 0], ["W", "2b", 0, 0, 0.5], ["O", "4e", 0, 0, 0.2565], ["O", "8h", 0.1948, 0.3238, 0]], "relaxed_in": "r²SCAN", "starting_structure": "a calculated one from the Open Quantum Materials Database"}, "values": {"r²SCAN_gap_without_the_coupling_eV": 3.68, "r²SCAN_gap_with_the_coupling_eV": 3.64, "valence_top_at": "near k = (0.29, 0.29, 0)", "conduction_bottom_at": "Γ", "valence_spin_splitting_meV": 0, "valence_spin_splitting_coefficient_α_eV_Å": 0, "conduction_spin_splitting_meV": 0, "conduction_spin_splitting_coefficient_α_eV_Å": 0}, "ground_state": {"method": "r²SCAN", "program": "dft", "energy_above_hull_meV_per_atom": 33, "magnetic_order": "none"}, "notes_on_the_results": {"notes": ["Without the coupling, neither edge is a threefold level that lies clear of the other bands, so no split-off energy is given.", "The remaining notes are on the crystal's structure and ground state.", "The crystal lies 33 meV per atom above another structure of this formula, a measured one (COD 2013468) in space group P2_1/c."]}, "run_times": {"this_property": ["r²SCAN+SOC single point with band energies (10 atoms, 75 k-points, with a search for the band edges over many further k-points): 16 s on 16 vCPUs (Intel Xeon)."]}}